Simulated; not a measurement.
{"formula": "Cs5CdNi4F15", "space_group": "P6_3/mmc", "property": "electric field gradients and quadrupole couplings", "method": {"name": "r²SCAN+U (U = 2.4 eV on Ni)", "program": "our DFT code", "known_error": "In our tests on 74 crystals, none a known magnet or with a U, 83 quadrupole couplings lay typically 10% from the measured ones, but small ones can be far off, and in four salts with nearly degenerate d orbitals Fe's Mössbauer splittings were mostly 1.6 to 3 times too large."}, "notes": ["The gradients are for atoms at rest. Vzz is the tensor's principal value of largest size. A coupling is the size of eQVzz/h, for the isotope's tabulated quadrupole moment Q (Stone, IAEA, INDC(NDS)-0833, 2021). A site's number counts its element's sites in the structure's order.", "The gradients are those of the magnetic state, whose order, uneven filling of the orbitals or slight distortion can give a site a gradient or an asymmetry that the structure's symmetry forbids. Where it makes a site's atoms differ, the largest is given. An NQR line leaves out the hyperfine field of that order, which would split it.", "The remaining notes are on the crystal's structure and ground state.", "In our tests on five chlorides and bromides, the gap in r²SCAN with a U was up to 1.5 eV too narrow. We have tested no fluoride, whose gap may be several eV too narrow.", "r²SCAN+U can choose the wrong magnetic order, or give one to a crystal that really has none."], "caution": "Some of these results are doubtful; see the notes after them.", "structure": {"cell": {"a": 6.214, "c": 25.199}, "sites": [["Cs", "2c", "1/3", "2/3", 0.25], ["Cs", "4e", 0, 0, 0.1543], ["Cs", "4f", "1/3", "2/3", 0.0569], ["Cd", "2a", 0, 0, 0], ["Ni", "4f", "1/3", "2/3", 0.5912], ["Ni", "4f", "1/3", "2/3", 0.6974], ["F", "6h", 0.809, 0.618, 0.25], ["F", "12k", 0.1743, 0.3486, 0.5494], ["F", "12k", 0.4749, 0.9498, 0.6461]], "relaxed_in": "r²SCAN+U (U = 2.4 eV on Ni)", "starting_structure": "a calculated one from the Materials Cloud three-dimensional crystals database, as copied in the data set Massive Atomic Diversity"}, "values": {"sites": {"Cs1": {"Vzz_1e21_V_per_m2": 4.91, "asymmetry": 0.0, "Vzz_axis": "along c", "isotope": "133Cs", "quadrupole_coupling_size_MHz": 0.408, "highest_NQR_line_MHz": 0.087}, "Cs2": {"Vzz_1e21_V_per_m2": 3.67, "asymmetry": 0.0, "Vzz_axis": "along c", "isotope": "133Cs", "quadrupole_coupling_size_MHz": 0.304, "highest_NQR_line_MHz": 0.065}, "Cs3": {"Vzz_1e21_V_per_m2": 0.3, "asymmetry": 0.0, "Vzz_axis": "along c", "isotope": "133Cs", "quadrupole_coupling_size_MHz": 0.025, "highest_NQR_line_MHz": 0.005}, "Cd": {"Vzz_1e21_V_per_m2": 2.26, "asymmetry": 0.0}, "Ni1": {"Vzz_1e21_V_per_m2": -0.078, "asymmetry": 0.0, "isotope": "61Ni", "quadrupole_coupling_size_MHz": 0.304, "highest_NQR_line_MHz": 0.152}, "Ni2": {"Vzz_1e21_V_per_m2": -0.24, "asymmetry": 0.0, "isotope": "61Ni", "quadrupole_coupling_size_MHz": 0.927, "highest_NQR_line_MHz": 0.464}, "F1": {"Vzz_1e21_V_per_m2": -5.9, "asymmetry": 0.02}, "F2": {"Vzz_1e21_V_per_m2": 10.4, "asymmetry": 0.02}, "F3": {"Vzz_1e21_V_per_m2": -6.1, "asymmetry": 0.14}}}, "ground_state": {"method": "r²SCAN+U", "program": "our DFT code", "energy_above_hull_meV_per_atom": 1, "magnetic_order": "antiferromagnetic"}, "notes_on_the_results": {"notes": ["The gradient at Ni1 and Ni2 is less sure than the known error says. In our repeats of gradients over 0.3 × 10²¹ V/m² that passed our other checks, our DFT code's and VASP's sizes differed by over a quarter at 17 of 48 sites of Ni and 12 of 44 of Ir, against 4% of all others."]}, "run_times": {"this_property": ["Our DFT code, r²SCAN+U single point with electric field gradients (50 atoms, 72 k-points, spin-polarised): 2.3 min on 16 vCPUs (AMD EPYC)."]}}